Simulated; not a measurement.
{"formula": "C5H18N2O21Se6V3", "space_group": "P1", "property": "magnetic ground state among collinear orders", "method": {"name": "r²SCAN+U+rVV10 (U = 1 eV on V)", "program": "dft", "known_error": "On oxides and halides with a U in our tests, it told rightly whether a magnet has a net moment or is an antiferromagnet in 158 of 184, missed measured ordered moments by 0.3 μB on average, and gave an order to 10 of 11 that really have none. Its competing phases and elements may have used any of our builds. Put on one zero, their energies agreed within 0.13 meV per atom in nine of ten, but about one magnetic run in fifty ended in another state."}, "notes": ["The moments are spins alone, and a site's is that within a sphere whose radius is about 0.4 of its atom's shortest bond.", "A label such as V1 counts that element's sites, in the structure's order.", "A U can give moments to a compound with one d electron that really has none, as it does the metal SrVO₃, and VO₂, whose ions really pair."], "caution": "Some of these results are doubtful; see the notes after them.", "structure": {"cell": {"a": 7.931, "b": 8.846, "c": 9.074, "alpha": 94.06, "beta": 108.4, "gamma": 103}, "sites": [["N", "1a", -0.0011, 0.0005, 0.0004], ["N", "1a", 0.0796, 0.7396, 0.1537], ["H", "1a", 0.0261, 0.6494, 0.0586], ["H", "1a", 0.0476, 0.0921, 0.0933], ["H", "1a", 0.1051, 0.0651, 0.6062], ["H", "1a", 0.1004, 0.8523, 0.8793], ["H", "1a", 0.1181, 0.1423, 0.3866], ["H", "1a", 0.1338, 0.6924, 0.2528], ["H", "1a", 0.2597, 0.0334, 0.9787], ["H", "1a", 0.2935, 0.9464, 0.238], ["H", "1a", 0.3306, 0.8022, 0.1135], ["H", "1a", 0.5812, 0.8599, 0.0377], ["H", "1a", 0.6556, 1.0169, 0.9422], ["H", "1a", 0.7469, 0.0339, 0.1505], ["H", "1a", 0.7922, 0.7909, 0.9183], ["H", "1a", 0.8191, 0.7094, 0.1773], ["H", "1a", 0.9206, 0.6752, 0.5614], ["H", "1a", 0.8938, 0.5923, 0.7787], ["H", "1a", 0.9449, 0.045, 0.8993], ["H", "1a", 0.9803, 0.8893, 0.2756], ["V", "1a", 0.2678, 0.6151, 0.5808], ["V", "1a", 0.5027, 0.4321, 0.081], ["V", "1a", 0.7549, 0.1266, 0.5817], ["C", "1a", 0.1533, 0.936, 0.9877], ["C", "1a", 0.2296, 0.8611, 0.1304], ["C", "1a", 0.6983, 0.9534, 0.0401], ["C", "1a", 0.8468, 0.8788, 0.024], ["C", "1a", 0.9265, 0.8052, 0.1675], ["O", "1a", 0.026, 0.1542, 0.7069], ["O", "1a", 0.1065, 0.1985, 0.2951], ["O", "1a", 0.1474, 0.0147, 0.5242], ["O", "1a", 0.2156, 0.388, 0.6109], ["O", "1a", 0.2513, 0.5103, 0.346], ["O", "1a", 0.2605, 0.6955, 0.742], ["O", "1a", 0.3059, 0.3131, 0.1459], ["O", "1a", 0.3213, 0.8127, 0.4848], ["O", "1a", 0.3618, 0.2924, 0.8757], ["O", "1a", 0.471, 0.6005, 0.0516], ["O", "1a", 0.4831, 0.1129, 0.5266], ["O", "1a", 0.5395, 0.6283, 0.6372], ["O", "1a", 0.6546, 0.4629, 0.3052], ["O", "1a", 0.7034, 0.9276, 0.6745], ["O", "1a", 0.7199, 0.4092, 0.0313], ["O", "1a", 0.7571, 0.0519, 0.4161], ["O", "1a", 0.7731, 0.2283, 0.818], ["O", "1a", 0.8107, 0.3545, 0.5549], ["O", "1a", 0.8756, 0.7224, 0.6428], ["O", "1a", 0.9085, 0.5388, 0.8724], ["O", "1a", 0.9973, 0.5864, 0.4552], ["Se", "1a", 0.1659, 0.3434, 0.775], ["Se", "1a", 0.3195, 0.3458, 0.3382], ["Se", "1a", 0.3665, 0.9815, 0.6095], ["Se", "1a", 0.6574, 0.7564, 0.5526], ["Se", "1a", 0.6994, 0.3878, 0.8366], ["Se", "1a", 0.8486, 0.4018, 0.3867]], "relaxed_in": "r²SCAN+U+rVV10 (U = 1 eV on V)", "starting_structure": "a measured one from the Crystallography Open Database"}, "values": {"magnetic_order": "ferromagnetic", "kind_of_order_is_decided_in_this_method": false, "net_moment_μB_per_formula_unit": 3.0, "magnetisation_T": 0.06, "site_moments_μB": {"V1": 0.72, "V2": 0.69, "V3": 0.72, "O6": -0.12, "O10": -0.11, "O16": -0.12}, "list_of_orders": [{"order": "spins opposed in none of the V1–V2 pairs at 4.87 Å, none of the V1–V3 pairs at 5.23 Å, all at 5.24 Å and none of the V1–V2 pairs at 5.68 Å", "energy_meV_per_magnetic_atom": -0.1}, {"order": "spins opposed in all of the V1–V2 pairs at 4.87 Å, none of the V1–V3 pairs at 5.23 Å, all at 5.24 Å and all of the V1–V2 pairs at 5.68 Å", "energy_meV_per_magnetic_atom": -0.1}, {"order": "spins opposed in none of the V1–V2 pairs at 4.87 Å, none of the V1–V3 pairs at 5.23 Å, all at 5.24 Å and all of the V1–V2 pairs at 5.68 Å", "energy_meV_per_magnetic_atom": -0.1}, {"order": "parallel spins", "energy_meV_per_magnetic_atom": 0}]}, "ground_state": {"method": "r²SCAN+U+rVV10", "program": "dft", "energy_above_hull_meV_per_atom": 268}, "notes_on_the_results": {"notes": ["By their coarse meshes of k-points, the list's energies can be several meV off.", "The lowest orders that were compared lie within 1 meV per magnetic atom of each other, so in this method the crystal would order only below about 10 K, if at all, unless other pairs of spins couple more strongly.", "The magnetic order is undecided, since the lowest states are too close to rank with confidence. One of them has opposed spins and no net moment, and the values are for another.", "No state is clearly lower than this one, of those found from 33 collinear starts. The list's distances and energies, per V, are from rougher runs with fewer k-points, on the structure relaxed from parallel spins. With the full k-points, and relaxed only where that promised a gain, the best other state lies 0.1 meV per V lower. That is so slight that parallel spins are shown by convention. In the rougher runs, an opposed order at +0.1 meV per V has a gap in r²SCAN+U+rVV10 that is 0.08 eV wider than parallel spins'. The list leaves out further states, from −0.1 up.", "The electrons with a U may settle in several states, and this is the lowest that a search found in this cell."]}}